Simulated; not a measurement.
{"formula": "CaSO4", "space_group": "Cmcm", "property": "point defect", "of": {"defect": "Ca vacancy"}, "method": {"name": "r²SCAN supercell at one k-point, searched from several starting structures in PBEsol, corrected for its size, and set against HSE06's band edges", "program": "VASP 6.6.1, with our DFT code for the band edges and the permittivity, and pydefect 0.10.1 for the correction", "known_error": "This sort of defect wasn't checked systematically, but donors' levels deeper than 0.1 eV were 0.4 eV from measured ones on average, and anion vacancies' 0.6 eV, and localised holes were up to 0.8 eV too deep; formation energies were 0.5 eV off for Schottky and Frenkel pairs, nearly all in halides, and a like calculation of neutral oxygen vacancies was 0.8 eV off."}, "notes": ["Charges from +2 to −2 were calculated, in a supercell of 72 atoms whose images lie 9.9 Å apart. There, at one mean-value k-point, away from Γ, VASP relaxed 41 defect structures with PBEsol, and then, with r²SCAN, the best at each charge that the defect held. A relaxation stops, often at its first step in the second functional, once it is predicted to gain under 4 meV more in the first or 8 meV in the second, and that gain is counted. One that runs out of steps may have up to 50 meV left. The size correction (after Kumagai and Oba) uses a static permittivity of 5.8 to 7.3 by axis.", "The remaining notes are on the crystal's structure and ground state.", "The gap in r²SCAN is typically 20 to 30% too narrow, by our tests."], "caution": "Some of these results are doubtful; see the notes after them.", "values": {"host_band_gap_eV": 8.09, "stable_charges": [0, -1, -2], "further_charges_may_be_stable": true, "transition_levels": [{"charges": "0/-1", "above_valence_band_eV": null, "below_conduction_band_eV": null}, {"charges": "-1/-2", "above_valence_band_eV": 2.62, "below_conduction_band_eV": 5.48, "kind": "hole localised at the defect"}], "formation_energy_with_fermi_level_at_valence_band_top_eV": {"0": null, "-1": 4.35, "-2": 6.96}, "formation_energy_with_fermi_level_in_mid_gap_eV": -1.13, "growth_for_these_energies": {"favours_the_defect": "most", "chemical_potentials_from_elements_at_0_K_eV": {"Ca": -8.4}, "in_equilibrium_with": ["O₂ gas at 1000 K and 1 bar", "solid CaS₂O₇ (structure by analogy)"]}, "opposite_growth": {"chemical_potentials_from_elements_at_0_K_eV": {"Ca": -4.08}, "in_equilibrium_with": ["solid CaO from the Materials Project", "solid CaS from the Materials Project"], "adds_to_formation_energy_eV": 4.32}, "unpaired_electrons": {"-1": 1, "-2": 0}, "capture_of_a_carrier": {"charge_before": -1, "captures": "electron", "zero_phonon_line_eV": 5.48, "relaxation_energy_eV": 1.4, "mean_phonon_energy_meV": 80, "huang_rhys_factor": 17.5, "classical_barrier_to_nonradiative_capture_eV": 2.97, "emission_peak_if_radiative_eV": 4.08, "emission_width_at_300_K_eV": 0.82}}, "structure": {"cell": {"a": 7.005, "b": 6.203, "c": 7.011}, "sites": [["Ca", "4c", 0, 0.1495, 0.25], ["S", "4c", 0, 0.6531, 0.25], ["O", "8f", 0, 0.2036, 0.5813], ["O", "8g", 0.1702, 0.512, 0.25]], "relaxed_in": "r²SCAN", "starting_structure": "a measured one from the Crystallography Open Database"}, "ground_state": {"method": "r²SCAN", "program": "our DFT code", "energy_above_hull_meV_per_atom": 0, "magnetic_order": "none"}, "notes_on_the_results": {"notes": ["Aligned by the mean electrostatic potential, HSE06's valence-band top lies 0.83 eV below r²SCAN's, and its conduction-band bottom 0.36 eV above r²SCAN's, whose gap is 6.90 eV with the supercell's settings. Unless it is said below, a deep level stays put while those edges move, so its depth changes by that edge's shift.", "The level (0/−1) isn't given: a further hole may well be held like the one before it, but this method can't show how deeply. At the level (−1/−2) the hole is localised on a pair of O that were 2.41 Å apart. Its energy is taken from the orbital that it empties, in the distorted cell with that orbital filled, since r²SCAN would spread it out, and moves with the valence-band top from r²SCAN to HSE06. It isn't known whether the defect can turn positive.", "At a charge of −2, its 8 nearest O (at first 2.35 to 2.55 Å away) move about 0.1 Å outwards. At a charge of −1 the defect has the localised hole. It is shared by two O, which close from 2.41 to 2.21 Å and hold 48% and 42% of its orbital.", "At a charge of 0 it or the atoms near it can rearrange, but the best such structure that was found misses being stable by 0.30 eV where it comes nearest: one O atom nearby moves 2.1 Å towards the site, and then has 1 S at 1.42 Å, while one other O atom moves 2.0 Å, and two O have formed a bond of 1.50 Å.", "At a charge of −1 the defect can capture an electron from the conduction-band bottom, which frees 5.48 eV. The atoms then move, by 2.5 amu^½ Å in mass-weighted distance, and give 1.40 eV to phonons, so the emission peaks at 4.08 eV. Of that relaxation, 0.41 eV is the correction for the cell's size, mostly for the ions' polarisation beyond it. The motion and its forces are only those within the cell. By the forces that set off that motion, the phonons' mean energy is 80 meV, and so the Huang–Rhys factor is 17. That makes the band 0.79 eV wide at half its height in the cold, and 0.82 eV at 300 K. The two states' parabolas cross 3.0 eV up, which is the classical barrier to capture without light. Any error in HSE06's gap passes into these energies. Stiff modes rule the phonons' mean energy, so the Huang–Rhys factor is a lower bound. In our tests in GaN, this method's emission peaks were 0.15 to 0.9 eV too low.", "At a charge of +2 at least one starting structure didn't settle, or rearranged the whole cell, and is left out. At a charge of 0 or above, the vacancy's holes can bond the anions around it in many ways. So further starting structures brought those anions together, or moved one towards the empty site. The most promising new structures, if any, were also relaxed in r²SCAN, and count where it finds them clearly lower. A still lower one isn't ruled out.", "These further numbers aren't settled. A state at a charge of +1 isn't counted, since this method can't put a further, loosely held hole on the same footing as the trapped first one. If it is counted, then by r²SCAN's own states, at +2, +1, 0, −1 and −2, without the trapped one, the metastable (0/−1) lies 0.65 eV above the valence-band top, and (+1/−1) lies 0.77 eV above the valence-band top.", "By this method a hole also traps itself in the perfect crystal, by 0.80 eV, so no more than the rest of its depth binds it to the defect.", "These numbers aren't settled, and are only for information. With the Fermi level at the valence-band top, the formation energy came out at 4.10 eV or less at a charge of 0. A bound isn't a run's energy, but that of the next charge with a weakly bound carrier added.", "O₂ is taken as no richer than at 1000 K and 1 bar, and all else is at 0 K. With the Fermi level less than 4.61 eV below the conduction-band bottom its energy is below zero, so it would form until it had pushed the Fermi level back.", "The size correction reaches 1.8 eV, so the energy at a charge of −2 is less sure. Only the nearest neighbours are listed, so longer bonds may be left out. HSE06 often makes so wide a gap too narrow, by a few tenths of an eV or, in the widest, by over 2 eV, so levels may lie further from one edge or both than is given, and one just inside the true gap may be missed. The edges' error also passes into the formation energies of charged states, and of those with a shallow or localised carrier."]}, "run_times": {"this_property": ["Our DFT code, r²SCAN single point (12 atoms, 72 k-points): 7 s on 4 vCPUs (AMD EPYC).", "Our DFT code, HSE06 single point (12 atoms, 32 k-points): 12 s on 16 vCPUs (AMD EPYC).", "Our DFT code, r²SCAN single point with band energies (12 atoms, 108 k-points, bands at 4 k-points): 8 s on 4 vCPUs (AMD EPYC).", "Our DFT code, r²SCAN DFPT Γ-point phonons, permittivity and Born charges with their ground state (12 atoms, 72 k-points, further k-points of its own for the field's response): 16 s on 16 vCPUs (AMD EPYC).", "pydefect, finite-size charge corrections, 39 runs: 2 to 4 s each on 4 vCPUs, summing to 1.8 min.", "Its runs, timed or not, include those on the perfect crystal, and any on an element, but not those behind its hull of competing phases."]}}